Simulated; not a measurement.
{"formula": "Sr5Cd3", "space_group": "I4/mcm", "property": "plasma frequency and Fermi velocity", "method": {"name": "r²SCAN", "program": "The DFT code and BoltzTraP2 26.3.1", "known_error": "In our tests on 28 metals, its plasma frequencies missed the measured ones by 13% in the median and were mostly too high, most of all in the magnets Fe and FeSn, at 1.7 and 2.6 times the measured."}, "notes": ["BoltzTraP2 interpolated the bands from 1590 irreducible k-points. The sums over the Fermi surface are at 300 K, without spin–orbit coupling, averaged over magnetic domains. The plasma frequency is Drude's, unscreened. All electrons are taken to have one mean free path λ, which isn't calculated. Correlations that make electrons heavier are left out.", "These are the figures of the magnetic order that is given, and can change much with that order.", "The remaining notes are on the crystal's structure and ground state.", "r²SCAN can give a metal moments that are too large, or that the real one lacks, and can choose the wrong order."], "structure": {"cell": {"a": 8.737, "c": 16.533}, "sites": [["Sr", "4c", 0, 0, 0], ["Sr", "16l", 0.1699, 0.6699, 0.1472], ["Cd", "4a", 0, 0, 0.25], ["Cd", "8h", 0.3798, 0.8798, 0]], "relaxed_in": "r²SCAN", "starting_structure": "a measured one from the Crystallography Open Database"}, "values": {"plasma_frequency_eV": 1.65, "rms_fermi_velocity_1e5_m_per_s": 2.35, "resistivity_times_mean_free_path_1e-16_ohm_m2": 46.0, "lowest_plasma_frequency_eV": 1.37, "highest_plasma_frequency_eV": 1.77, "resistivity_times_mean_free_path_along_best_axis_1e-16_ohm_m2": 40.8, "resistivity_times_mean_free_path_along_worst_axis_1e-16_ohm_m2": 61.9}, "ground_state": {"method": "r²SCAN", "program": "dft", "energy_above_hull_meV_per_atom": 3, "magnetic_order": "antiferromagnetic"}, "notes_on_the_results": {"notes": ["The plasma frequency is 1.77 eV in the ab plane and 1.37 along c, with a root mean square of 1.65. On their own k-mesh, these sums have 0.74 states per eV and atom at the Fermi level.", "The resistivity times λ is 40.8 × 10⁻¹⁶ Ω m² in the ab plane and 61.9 along c, with a harmonic mean of 46.0."]}, "run_times": {"this_property": ["r²SCAN single point with band energies, 14 runs (32 atoms, 64 k-points, spin-polarised): from 2.3 min (bands at 18 k-points) to 19 min (bands at 530 k-points) on 16 vCPUs (AMD EPYC), summing to 2.4 h.", "BoltzTraP2, band interpolation and Boltzmann transport, 6 runs (32 atoms): from 5 s (34 bands, 18 irreducible k-points) to 34 s (36 bands, 1,590 irreducible k-points) on 4 vCPUs (Intel Xeon), summing to 66 s.", "Together these used 39 vCPU-hours."]}}